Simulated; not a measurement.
{"material": "amorphous Ge₃₇Ti₂₈Al₂₄Si₁₁ oxide", "family": "optical oxide films and glasses", "design": {"base": "Ge", "second": "Ti", "second_percent": 28, "third": "Si", "third_percent": 11, "fourth": "Al", "fourth_percent": 24}, "nominal_atomic_percent": {"Al": 8.33, "Ge": 12.85, "O": 65.28, "Si": 3.82, "Ti": 9.72}, "method": "One cell of this glass, which learned potentials quenched from the melt and DFT then relaxed. One cell's values scatter about the glass's. Springs kept the hot anions from pairing. So fast a quench leaves more disorder than a real glass has, and the composition may really crystallise or unmix. VASP then calculated the cells in r²SCAN+rVV10 at one k-point, without spin. A cell counts as relaxed if no force is over 0.15 eV/Å. A learned potential proposes how the ions follow a strain or a field, and directions in which it slides are pinned. That can leave one cell's modulus a fifth too high. The moduli are Voigt's averages, an upper bound. Neighbours are counted within 1.32 times the cation's usual distance to its three nearest anions, and their means are over the cations. The mean bond length averages each kind of bond's median. The formation energy is from the elements' crystals and molecules, whose runs had their own cutoff and k-meshes, with no correction. The electrons' responses are plain r²SCAN's. The spectrum is of independent electrons on a finer mesh, with the empty bands raised by HSE06's shift. Tauc's line is fitted where α is 30,000 to 200,000 per cm, and no gap is given where it ends well below the cells' lowest transitions. The index is at 633 nm, from ε∞ in a finite field, with that spectrum's dispersion.", "check_against_measurements": {"summary": "Against measurements on dense films and bulk glasses of oxides and oxynitrides, this method's mean error, and its root-mean-square error in a change, were: density 1% low and 5% (45 cases); Young's modulus 18% low and 21% (29 cases); index 1% high and 3% (34 cases); dielectric constant κ 3% low and 37% (76 cases); Tauc gap 13% low and 23% (31 cases, and 1 with no value). Over amorphous materials of all sorts, they were 1% high and 2% for 50 bond lengths, and 1% high and 13% for 53 coordination numbers. No formation energy or thermal conductivity was compared.", "properties": {"density": {"bar": "met", "least_change_taken_as_resolved": "12%"}, "Young's modulus": {"bar": "missed, with an error in a change of 21% (23% among films), against a bar of 11% and 64% for predicting no change", "least_change_taken_as_resolved": "26%"}, "refractive index": {"bar": "missed, with an error in a change of 4.1% among films, against a bar of 3.5% and 19% for predicting no change", "least_change_taken_as_resolved": "7%"}, "dielectric constant κ": {"bar": "missed, with an error in a change of 37% (45% among films), against a bar of 15% and 90% for predicting no change", "least_change_taken_as_resolved": "57%"}, "Tauc gap": {"bar": "missed, with an error in a change of 23%, against a bar of 9% and 39% for predicting no change", "least_change_taken_as_resolved": "26%"}, "mean bond length": {"bar": "missed, with an error in a change of 2.7% among films, against a bar of 2% and 22% for predicting no change", "least_change_taken_as_resolved": "4%"}, "mean coordination number": {"bar": "missed, with an error in a change of 13% (15% among films), against a bar of 10% and 69% for predicting no change", "least_change_taken_as_resolved": "17%"}}}, "atoms_in_the_cell": {"Al": 10, "Ge": 13, "O": 67, "Si": 3, "Ti": 10}, "density_g_per_cm3": 3.7, "youngs_modulus_gpa": 104.269, "mean_coordination": 4.806, "mean_bond_length_angstrom": 1.836, "formation_energy_ev_per_atom": -2.635, "static_dielectric_constant": 9.695, "refractive_index": 1.862, "tauc_gap_ev": 4.534, "bulk_modulus_gpa": 73.56, "shear_modulus_gpa": 41.254, "electronic_dielectric_constant": 3.354, "hse06_gap_between_levels_at_gamma_ev": 4.535, "failures": [], "structure_from_the_learned_potential": {"cubic_cell_side_angstrom": 10.953, "positions_angstrom": {"Al": [[7.237, 6.821, 4.489], [6.44, 6.525, 8.134], [9.562, 6.125, 2.506], [8.85, 1.345, 1.197], [3.349, 5.954, 7.177], [7.388, 9.16, 6.763], [0.145, 10.196, 1.041], [5.712, 1.184, 2.266], [6.426, 3.468, 1.198], [5.194, 4.236, 9.213]], "Ge": [[4.729, 4.965, 4.74], [4.619, 7.671, 3.067], [0.645, 0.921, 6.766], [2.976, 10.377, 1.997], [8.57, 9.234, 2.462], [0.338, 9.957, 4.236], [7.488, 0.277, 8.708], [6.478, 9.909, 0.305], [0.686, 7.582, 10.434], [6.868, 4.217, 6.493], [6.068, 10.178, 4.261], [8.095, 3.022, 9.565], [9.519, 4.496, 5.319]], "O": [[1.693, 6.332, 0.22], [3.132, 1.137, 2.111], [9.939, 2.168, 2.278], [6.799, 5.969, 6.155], [3.614, 9.614, 8.58], [7.538, 0.18, 10.489], [5.249, 0.69, 3.864], [4.737, 5.84, 8.313], [6.768, 4.464, 8.22], [1.361, 8.972, 5.229], [2.232, 1.305, 9.211], [4.996, 2.851, 2.001], [8.733, 5.427, 4.026], [2.483, 4.399, 6.871], [2.016, 1.994, 6.401], [10.836, 8.551, 0.641], [6.911, 6.42, 10.049], [5.29, 10.869, 1.11], [9.758, 9.292, 3.79], [10.837, 3.395, 5.366], [6.504, 3.349, 10.378], [3.077, 6.881, 3.002], [8.229, 7.911, 5.76], [10.766, 1.733, 8.106], [8.103, 7.442, 2.888], [4.4, 2.965, 8.26], [1.358, 2.789, 3.301], [8.279, 6.941, 8.125], [7.774, 1.927, 8.252], [10.555, 6.654, 9.449], [3.923, 4.424, 10.468], [5.635, 8.922, 10.11], [5.826, 8.347, 4.292], [5.714, 5.986, 3.682], [1.15, 10.284, 2.597], [7.264, 1.959, 1.708], [1.241, 8.764, 9.263], [6.758, 10.4, 5.794], [6.85, 5.076, 1.554], [3.903, 9.384, 3.056], [1.322, 10.466, 7.574], [5.562, 3.629, 5.541], [2.607, 4.471, 1.796], [3.507, 3.752, 4.214], [9.147, 4.384, 9.373], [7.719, 8.765, 0.849], [8.984, 6.27, 0.76], [9.948, 5.785, 6.412], [2.577, 9.915, 0.355], [0.922, 2.987, 0.627], [10.912, 0.437, 5.227], [8.313, 3.435, 5.999], [5.433, 7.573, 1.524], [0.451, 0.317, 10.626], [10.411, 8.242, 7.104], [4.001, 6.23, 5.612], [5.983, 8.319, 7.653], [10.785, 4.717, 2.289], [1.396, 5.36, 4.497], [9.295, 2.127, 10.58], [5.798, 10.897, 8.353], [7.263, 10.312, 2.949], [1.536, 3.683, 9.31], [2.191, 7.195, 7.425], [8.377, 9.967, 7.96], [9.442, 10.626, 1.531], [0.087, 7.087, 2.823]], "Si": [[5.195, 9.424, 8.643], [9.273, 7.165, 6.837], [0.216, 3.138, 2.138]], "Ti": [[6.963, 6.742, 0.949], [1.211, 8.597, 7.073], [2.225, 4.549, 10.884], [1.665, 3.769, 5.186], [0.449, 1.989, 9.855], [3.174, 2.926, 2.59], [2.195, 10.367, 9.5], [2.693, 2.838, 8.016], [1.488, 6.033, 2.778], [8.919, 6.089, 9.861]]}}, "structure_relaxed_by_dft": {"cubic_cell_side_angstrom": 10.854, "positions_angstrom": {"Al": [[7.346, 6.821, 4.527], [6.53, 6.473, 8.028], [9.576, 6.076, 2.595], [8.374, 1.195, 1.11], [3.454, 6.048, 7.236], [7.525, 9.157, 6.791], [0.383, 10.302, 0.873], [5.198, 1.176, 2.289], [6.139, 3.389, 1.199], [5.083, 4.229, 9.058]], "Ge": [[4.509, 5.09, 4.379], [4.785, 7.573, 3.103], [0.599, 1.076, 6.66], [3.088, 10.146, 1.953], [8.823, 9.095, 2.132], [0.421, 9.942, 4.133], [7.387, 0.193, 8.914], [6.307, 9.462, 0.66], [0.723, 7.628, 10.331], [6.664, 4.148, 6.249], [6.484, 10.155, 4.165], [7.727, 3.089, 9.262], [9.442, 4.378, 5.334]], "O": [[1.819, 6.351, 0.053], [3.322, 0.971, 2.483], [9.286, 2.375, 2.117], [6.815, 5.923, 6.174], [3.596, 9.392, 8.496], [7.23, 0.067, 10.705], [5.408, 0.59, 3.917], [4.827, 5.895, 8.364], [6.753, 4.319, 8.064], [1.411, 8.991, 5.203], [2.902, 1.248, 9.152], [4.624, 2.935, 1.953], [8.711, 5.462, 4.125], [2.415, 4.599, 7.162], [1.985, 2.202, 6.533], [10.742, 8.593, 0.66], [7.0, 6.237, 10.016], [4.93, 10.489, 1.284], [9.756, 9.228, 3.659], [10.845, 3.362, 5.302], [6.229, 3.414, 10.263], [3.55, 6.171, 3.09], [8.299, 7.815, 5.797], [10.425, 1.739, 7.913], [8.217, 7.36, 2.815], [4.528, 3.093, 7.823], [1.065, 2.305, 2.675], [8.336, 6.834, 8.141], [7.485, 1.776, 8.166], [10.579, 6.5, 9.429], [3.505, 4.1, 9.944], [5.577, 8.742, 10.07], [5.944, 8.421, 4.303], [5.872, 6.114, 3.694], [1.221, 10.261, 2.551], [6.786, 1.826, 1.671], [1.14, 8.846, 9.163], [7.363, 10.377, 5.604], [6.657, 4.972, 1.586], [3.469, 8.781, 2.962], [1.38, 10.574, 7.509], [5.497, 3.718, 5.033], [2.326, 4.326, 1.646], [3.095, 3.731, 4.233], [9.124, 4.18, 9.226], [7.902, 8.513, 0.617], [9.012, 5.978, 0.832], [9.937, 5.602, 6.495], [2.291, 9.997, 0.368], [0.236, 3.416, 0.431], [0.03, 0.543, 5.1], [8.161, 3.33, 5.884], [5.667, 7.78, 1.554], [0.466, 0.686, 10.383], [10.439, 8.143, 7.087], [4.087, 6.137, 5.662], [6.066, 8.245, 7.568], [10.686, 4.617, 2.666], [1.361, 5.585, 4.71], [8.817, 2.024, 10.377], [5.77, 10.715, 8.283], [7.293, 10.036, 2.537], [1.219, 3.448, 9.175], [2.309, 7.29, 7.411], [8.37, 9.833, 8.169], [9.522, 10.654, 1.386], [0.307, 6.982, 2.681]], "Si": [[5.19, 9.25, 8.603], [9.333, 7.039, 6.853], [10.668, 3.12, 2.001]], "Ti": [[7.111, 6.566, 0.993], [1.3, 8.652, 7.04], [1.873, 4.505, 10.658], [1.699, 4.036, 5.592], [10.66, 2.222, 9.691], [2.815, 2.801, 2.626], [2.29, 10.428, 9.29], [2.83, 2.816, 8.192], [1.554, 5.807, 2.932], [8.96, 5.896, 9.788]]}}, "run_times": ["melt and quench on the learned potential PET-MAD-S 1.6 (with VASP's single points, to correct its pressure), 6 runs (98 to 103 atoms): 4,413 to 7,208 s each on 4 vCPUs (AMD EPYC, Intel Xeon).", "r²SCAN+rVV10 relaxation in VASP, 6 runs (98 to 103 atoms): 568 to 3,091 s each on 16 vCPUs (AMD EPYC, Intel Xeon).", "r²SCAN response to a field in VASP, 4 runs (98 to 103 atoms): 1,220 to 2,382 s each on 16 vCPUs (AMD EPYC, Intel Xeon).", "r²SCAN+rVV10 force constants in VASP, 4 runs (98 to 103 atoms): 958 to 1,509 s each on 16 vCPUs (AMD EPYC, Intel Xeon).", "r²SCAN+rVV10 elastic constants in VASP, 6 runs (98 to 103 atoms): 1,723 to 3,247 s each on 16 vCPUs (AMD EPYC, Intel Xeon).", "HSE06 levels in VASP, 4 runs (98 to 103 atoms): 237 to 307 s each on 16 vCPUs (AMD EPYC).", "r²SCAN optical spectrum in VASP, 4 runs (98 to 103 atoms): 677 to 1,029 s each on 16 vCPUs (AMD EPYC, Intel Xeon).", "r²SCAN response to a field in VASP (again, by damped steps, as the Born charges had missed their sum rule) (103 atoms): 2,411 s on 16 vCPUs (AMD EPYC)."]}